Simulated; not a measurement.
{"formula": "RuSb2", "space_group": "Pnnm", "property": "surface energy and band edges", "of": {"face": "(0 0 1)", "termination": "half a plane of RuSb2, with RuSb2 at 1.61 Å beneath it as cut"}, "method": {"name": "r²SCAN on a slab, with HSE06 for the band edges that are marked so", "program": "dft", "known_error": "In our tests on ten faces, ionisation energies were on average 0.4 eV off in HSE06 and 0.8 in r²SCAN, and up to 1.1 and 1.7 too low (MgO), and seven faces' affinities 0.3 and 0.4 eV off on average, and up to 0.9 and 1.2; the surface energy is untested."}, "notes": ["The band edges given are the crystal's own.", "The surface stress is rough: in our test on one face of a metal, it went from 0.8 to 1.9 N/m with the mesh and the thickness.", "The cut leaves half of one plane on each side, and a face that ends in a whole plane can have very different values.", "The cut breaks 10.0 Ru–Sb (2.66 Å), 10.0 Sb–Sb (3.21 Å) and 5.0 Ru–Ru (3.21 Å) bonds per nm², for the two new faces together.", "The slab is bare and stoichiometric. A learned potential (PET-OMat) chose its cut and starting positions, from which r²SCAN relaxed it, with its middle held. A reconstruction may have been missed.", "The values leave out spin–orbit coupling."], "caution": "Some of these results are doubtful; see the notes after them.", "values": {"surface_energy_J_per_m2": 1.28, "ionisation_energy_eV": 4.46, "electron_affinity_eV": 4.31, "ionisation_energy_hse06_eV": 4.51, "electron_affinity_hse06_eV": 4.02, "work_function_eV": 4.52, "gap_at_face_eV": 0.0, "tensile_surface_stress_averaged_over_directions_N_per_m": 0.6, "outer_atoms_move_out_from_slab_middle_A": {"Ru": -0.11, "Sb": -0.02}}, "structure": {"cell": {"a": 5.979, "b": 6.714, "c": 3.214}, "sites": [["Ru", "2a", 0, 0, 0], ["Sb", "4g", 0.1825, 0.3588, 0]], "relaxed_in": "r²SCAN", "starting_structure": "a measured one from the Crystallography Open Database", "slab": {"atoms": 84, "thickness_A": 22.5, "surface_cell": {"a": 6.71, "b": 11.96, "gamma": 90.0}}}, "ground_state": {"method": "r²SCAN", "program": "dft", "energy_above_hull_meV_per_atom": 0, "magnetic_order": "none"}, "notes_on_the_results": {"notes": ["The face has states of its own at the Fermi level. Moments or a larger reconstruction could open a gap and lower the energy.", "The band edges in HSE06 rest on its gap for the crystal, of 0.49 eV. In our tests on eight semiconductors of Ru or Ir, HSE06's gaps were 0.3 eV wider than measured on average, and r²SCAN's were the nearer in six.", "HSE06 was run on a mesh that is coarse for a slab with no gap, so its band edges are less sure.", "Another cut of this face gives 1.31 J/m².", "The remaining notes are on the crystal's structure and ground state.", "In r²SCAN, a gap as narrow as this crystal's is often half the real one, or less."]}, "run_times": {"this_property": ["The learned potential PET-OMat, first guess at the structure, which DFT may not use (6 atoms): 7 s on 4 vCPUs (AMD EPYC).", "The learned potential PET-OMat, screening and relaxations of candidate slabs, 4 runs (at most 128 atoms): from 30 s (1 face) to 3.7 min (14 faces) on 16 vCPUs (AMD EPYC), summing to 5.3 min.", "r²SCAN relaxation in a fixed cell, 10 runs (cell with vacuum): from 21 s (24 atoms, 21 k-points, 7 steps) to 3.7 min (84 atoms, 24 k-points, 5 steps) on 16 vCPUs (AMD EPYC), summing to 12 min.", "r²SCAN relaxation in a fixed cell (12 atoms, 28 k-points, cell with vacuum, 5 steps): 30 s on 4 vCPUs (AMD EPYC).", "r²SCAN single point, 10 runs: from 11 s (6 atoms, 1,890 k-points) to 3.7 min (84 atoms, 45 k-points, cell with vacuum) on 16 vCPUs (AMD EPYC), summing to 11 min.", "r²SCAN single point, 6 runs: from 8 s (6 atoms, 270 k-points) to 43 s (18 atoms, 45 k-points, cell with vacuum) on 4 vCPUs (AMD EPYC), summing to 2.5 min.", "HSE06 single point with band energies, 3 runs (6 atoms, 108 k-points): from 16 s (bands at 7 k-points) to 23 s (bands at 10 k-points) on 16 vCPUs (AMD EPYC), summing to 59 s.", "r²SCAN single point with band energies, 2 runs (6 atoms, bands at 1 k-point): 7 s (108 k-points) and 9 s (225 k-points) on 4 vCPUs (AMD EPYC).", "r²SCAN single point with band energies (18 atoms, 45 k-points, bands at 37 k-points, cell with vacuum): 35 s on 16 vCPUs (AMD EPYC).", "HSE06 single point, 3 runs (cell with vacuum): from 80 s (12 atoms, 15 k-points) to 44 min (24 atoms, 21 k-points) on 16 vCPUs (AMD EPYC), summing to 61 min.", "HSE06 single point (60 atoms, 6 k-points, cell with vacuum): 53 min on 32 vCPUs (AMD EPYC).", "Together these used 53 vCPU-hours.", "These runs were for 4 cuts of its faces together."]}}